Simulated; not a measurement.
{"fragment": "CH2C(C)C", "formula": "C4H2", "face": "Ni(111)", "about": "Part of a network of reactions for the thermal atomic layer deposition of Ni on itself. The slab was cut from the crystal at rev-vdW-DF2's lattice (a = 3.497 Å), and is 6.1 Å thick, with its lowest 50% of atoms held. It's a magnet in rev-vdW-DF2, with up to 0.7 μB on an atom, and the learned potentials that proposed its structures take no spin. In rev-vdW-DF2's tests of this slab with Cl, CO and an adatom, a finer k-mesh than the energies' moved an energy of adsorption by up to 0.01 eV (0.8%), a wider cell (where the site was the same) by 0.007 eV (0.4%), and more held layers by 0.01 eV (0.6%), where the percentages are of those energies' mean size. r²SCAN+rVV10 makes the clean slab a stronger magnet than rev-vdW-DF2 does (0.81 μB an atom against 0.65), and can stand apart on it: counted from CH₄ and H₂, it puts a C atom 0.48 eV higher, against at most 0.13 on the pure metals without spin.", "method": "Plane-wave PAW DFT. rev-vdW-DF2 made the structures and vibrations, from starts that learned potentials proposed, and r²SCAN+rVV10, optB88-vdW and RPBE are single points on those structures. optB88-vdW is close kin to rev-vdW-DF2, so their agreement shows little, and RPBE has no dispersion, so it binds large fragments too weakly. A star marks what is adsorbed. Each fragment is alone in its cell on a clean face, where a film that grows is crowded and rough. Energies are electronic, with no zero-point energy unless they say so. The slab is Ni64, with its lowest 32 atoms held, in a cell of 0.85 nm² by 22.5 Å, with a dipole correction. Its k-mesh is 2×2 shifted for structures and 3×3 shifted for energies, which are extrapolated from a Gaussian smearing of 0.2 eV. Each energy had a search for lower electronic states. rev-vdW-DF2's also tested for a magnet, and the other methods have spin only where it found one. Free molecules and solids were relaxed in rev-vdW-DF2 too, in cells and meshes of their own, and each method has one cutoff for them and the slab. Atoms count as bonded within 1.22 times the sum of their covalent radii plus 0.1 Å, and hollows of different stacking aren't told apart. Wavenumbers are with the slab held still, so by the reduced mass the stretch of a bond to one of its atoms is too low, by up to about half where that atom is much the lighter.", "search": "The learned potential PET-MAD relaxed 112 starts, which were made by docking it at random sites. It then tried 64 changes to the lowest. Another learned potential relaxed 144 more starts. DFT relaxed 5 of the proposed structures.", "known_errors": ["Against 9 binding energies of H, O and small molecules on Ru, Rh and Ir, derived from measurements, the mean absolute error was 0.33 eV (29% of the mean size) in rev-vdW-DF2, 0.49 (43%) in r²SCAN+rVV10, 0.33 (29%) in optB88-vdW and 0.29 (25%) in RPBE. In rev-vdW-DF2, all of them were too strong. RPBE's error is mostly that of NH₃ and two alkanes, which it binds too weakly or not at all. In rev-vdW-DF2, 7 differences between them of over 0.2 eV (0.61 on average) were 25% off, and 100% had the right sign. So rev-vdW-DF2 missed our pass mark (0.2 eV and 25%, with differences under 50% off and 85% right in sign). Trends between faces are barely tested. No measured case had a halogen, a precursor or a large ligand, or was on Mo or a compound.", "A random 75 early fragments were searched again, about three times as hard and from another seed. In rev-vdW-DF2 that found a state over 0.1 eV lower (3% of a mean formation energy) in 6 of them, by at most 0.8 eV. The larger ones among them had had about 50 to 65 starts on PET-MAD, where later ones have 112."], "first_starts_that_became_something_else_on_PET-MAD": {"CH2CCC*": 12, "cyclo[C(C)CCH2]*": 4, "CCH2CC*": 4}, "formation_energy_eV": {"reaction": "4 CH4(g) → CH2C(C)C* + 7 H2(g)", "rev-vdW-DF2": 5.79, "r²SCAN+rVV10": 6.59, "optB88-vdW": 5.84, "RPBE": 7.0, "range": "1.21 eV, 19% of their mean size (0.80 eV without RPBE)", "signs": "agree"}, "in_rev-vdW-DF2": {"bonded": "C to 3 Ni (×2)", "bonds_to_the_slab_Å": {"C1–Ni(s)": [1.84, 1.85, 1.92], "C3–Ni(s)": [1.84, 1.86, 1.92]}, "own_bonds_Å": {"C1–C2": 1.48, "C2–C3": 1.48, "C2–C4": 1.35, "C4–H5": 1.09, "C4–H6": 1.09}, "bader_charge_e": -0.77, "bader_charges_e": {"C1": -0.44, "C2": 0.01, "C3": -0.44, "C4": -0.01, "H5": 0.05, "H6": 0.05}, "work_function_eV": {"clean": 5.33, "with_it": 4.9}, "d_band_centre_of_the_bonded_atoms_when_clean_eV": -1.46, "moment_of_the_cell_μB": {"clean": 41.45, "with_it": 38.81}, "largest_move_of_a_slab_atom_Å": 0.2, "wavenumbers_cm-1": "75 175 322 324 367 394 530 570 585 622 845 923 960 1104 1375 1541 3063 3160", "poses_and_their_eV_above_it_on_the_structures_mesh": [["C to 3 Ni (×2)", 0.0], ["C to 3 Ni (×2); C to 1 Ni; C to 2 Ni", 0.03], ["C to 3 Ni (×2); C to 1 Ni (×2)", 0.05], ["C to 3 Ni (×2)", 0.07], ["C to 3 Ni (×2); C to 1 Ni; C to 2 Ni", 0.09]], "structure_Å": "C1 0.00 0.00 1.24; C2 -1.12 0.04 2.20; C3 -2.24 0.00 1.24; C4 -1.12 0.18 3.55; H5 -2.06 0.24 4.10; H6 -0.18 0.24 4.10; Ni(s) 1.34 0.75 0.20; Ni(s) 0.13 -1.41 0.07; Ni(s) -1.12 0.84 -0.07; Ni(s) -2.38 -1.41 0.07; Ni(s) -3.58 0.75 0.20"}, "run_times": ["a search for a fragment's poses with the learned potential PET-MAD (70 atoms): 333 s on 16 vCPUs (Intel Xeon).", "relaxations with a learned potential, and not DFT (70 atoms): 26 s on one shared H100.", "rev-vdW-DF2 relaxation of a slab, 6 runs (64 to 70 atoms): 78 to 305 s each on 16 vCPUs (AMD EPYC, Intel Xeon).", "rev-vdW-DF2 single point on a slab, with a search for lower electronic states, 4 runs (64 to 70 atoms): 122 to 217 s each on 16 vCPUs (AMD EPYC, Intel Xeon).", "r²SCAN+rVV10 single point on a slab, with a search for lower electronic states, 2 runs (64 to 70 atoms): 550 to 687 s each on 16 vCPUs (Intel Xeon).", "optB88-vdW single point on a slab, with a search for lower electronic states, 2 runs (64 to 70 atoms): 158 to 169 s each on 16 vCPUs (AMD EPYC).", "RPBE single point on a slab, with a search for lower electronic states, 2 runs (64 to 70 atoms): 187 to 316 s each on 16 vCPUs (AMD EPYC, Intel Xeon).", "rev-vdW-DF2 force constants of an adsorbate by finite differences in the DFT code (70 atoms): 1,516 s on 16 vCPUs (Intel Xeon)."]}